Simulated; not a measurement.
{"formula": "H4B2O4", "space_group": "P2_1/c", "property": "relaxed structure and ground state", "method": {"name": "rVV10", "program": "VASP 6.6.1", "in_general": "The crystal is relaxed with density functional theory in VASP, a plane-wave PAW code, using rVV10, a nonlocal van der Waals functional, with spin. DFT starts from a learned potential's guess (PET-MAD or PET-OMat) where that lies near the starting structure, and from the starting structure too where the guess goes far. A few collinear magnetic orders are tried wherever a moment survives, and the relaxation keeps the starting symmetry unless such an order lowers it. All this is at 0 K, for perfectly ordered crystals, without zero-point energy, spin–orbit coupling or a Hubbard U. VASP gives the energies, forces and stresses, and our own optimiser moves the atoms and the cell, with the stress corrected for the finite cutoff."}, "notes": ["Its formula, as written here, counts as 2 formula units."], "structure": {"cell": {"a": 7.284, "b": 7.658, "c": 6.924, "beta": 114.8}, "sites": [["H", "4e", 0.0673, 0.1997, 0.0627], ["H", "4e", 0.202, 0.5664, 0.6974], ["H", "4e", 0.3348, 0.6206, 0.3467], ["H", "4e", 0.3777, 0.1598, 0.8821], ["B", "4e", 0.0792, 0.5768, 0.0845], ["B", "4e", 0.424, 0.0818, 0.423], ["O", "4e", 0.0531, 0.7449, 0.5596], ["O", "4e", 0.2459, 0.0551, 0.2441], ["O", "4e", 0.2497, 0.523, 0.2582], ["O", "4e", 0.4766, 0.2466, 0.9776]], "relaxed_in": "rVV10", "starting_structure": "a measured one from the Crystallography Open Database", "before_relaxation": {"space_group": "P2_1/c", "cell": {"a": 7.409, "b": 7.666, "c": 7.042, "beta": 116.04}, "sites": [["H", "4e", 0.048, 0.211, 0.042], ["H", "4e", 0.208, 0.546, 0.708], ["H", "4e", 0.328, 0.605, 0.334], ["H", "4e", 0.392, 0.176, 0.901], ["B", "4e", 0.08, 0.5763, 0.0839], ["B", "4e", 0.4235, 0.0816, 0.4243], ["O", "4e", 0.0537, 0.7468, 0.5591], ["O", "4e", 0.2462, 0.0551, 0.2479], ["O", "4e", 0.2498, 0.5226, 0.2543], ["O", "4e", 0.4758, 0.2485, 0.9797]]}}, "values": {"volume_Å3_per_atom": 8.77, "density_g_per_cm3": 1.7, "formation_energy_eV_per_atom": -1.429, "band_gap_eV": 4.64, "least_direct_gap_eV": 4.65, "magnetic_order": "none"}, "measured": ["Measured at an unlisted temperature: a = 7.409 Å, b = 7.666 Å, c = 7.042 Å and β = 116.04° (Baber et al., New Journal of Chemistry, 2003; COD 7050579). The relaxed volume is 2.4% smaller. In the measured cell, the relaxed fractional coordinates put every atom but H within 0.03 Å of its measured place, and every H within 0.18 Å. A measured place of H is often rough, above all where it was found with X-rays, which hardly see H and put it too near the atom that it is bonded to."], "notes_on_the_results": {"notes": ["Relaxed H₄B₂O₄ (its formula unit is taken as H₂BO₂): space group P2_1/c, 40 atoms in the primitive cell, 8.77 Å³ per atom, 1.70 g/cm³", "Neighbours: H1 and H2 have 1 O at 0.99 Å, and face 1 O at 1.76 to 1.77 Å (O–H···O 161 to 162°). H3 and H4 have 1 O at 1.00 Å, and face 1 O at 1.70 Å (O–H···O 166°). B1 and B2 have 2 O at 1.38 Å (116° apart) and 1 B at 1.71 to 1.72 Å. O1, O2, O3 and O4 have 1 H at 0.99 to 1.00 Å and 1 B at 1.38 Å.", "The strongest bonds, judged by their lengths, form separate H₄B₂O₄ groups, and the shortest contact between those is H–O at 1.70 Å. Between atoms other than H it is O–O at 2.68 Å.", "DFT ends in this structure both from the starting structure and from a learned potential's guess.", "Formation energy: −1.429 eV per atom, from H₂ molecules, α-rhombohedral B (space group R-3m) and O₂ molecules.", "Magnetism: no moments survive from a start with parallel spins.", "Band gap (rVV10): 4.64 eV, indirect, from a point near k = (0.17, 0, −0.38) to Γ. The least direct gap is 4.65 eV, at Γ. Here k is in the reciprocal axes of the conventional cell."]}, "run_times": {"this_calculation": ["The learned potential PET-MAD, first guess at the structure, which DFT may not use (40 atoms): 18 s on 4 vCPUs (AMD EPYC).", "VASP, rVV10 single point, 2 runs (40 atoms, 16 k-points, spin-polarised, light settings): 98 s to 1.8 min each on 32 vCPUs (Intel Xeon).", "The learned potential PET-OMat, finite-difference Hessian to precondition DFT's relaxation, 3 runs (40 atoms): 12 to 24 s each on 4 vCPUs, summing to 54 s.", "VASP, rVV10 relaxation, 3 runs (40 atoms): from 3.6 min (16 k-points, 5 steps) to 8.4 min (60 k-points, 5 steps) on 32 vCPUs, summing to 19 min.", "VASP, rVV10 single point with band energies (40 atoms, 36 k-points, bands at 104 k-points): 5.3 min on 32 vCPUs (AMD EPYC).", "Together these used 15 vCPU-hours."]}}